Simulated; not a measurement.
{"formula": "Hf2Co2Pd", "space_group": "P4/mbm", "property": "Bader charges", "method": {"name": "r²SCAN, with Bader's analysis of the density", "program": "our DFT code", "known_error": "In our tests on over 100 crystals, our DFT code's and VASP's mean charges of an element differed by 0.01 e in the median, and by about 0.3 e at most, in perchlorates, where our DFT code's match a calculation with all the electrons."}, "notes": ["A Bader charge is not an oxidation state: in a salt it's usually smaller, and in an alloy it also counts how the atoms share the space.", "Our own script averages the atoms' charges, and gives any maximum of the density on a bond between two like atoms of a non-metal or metalloid to those atoms.", "Electrons between the atoms, as in an electride, count as an atom's unless the density has a maximum there.", "The values leave out spin–orbit coupling.", "The remaining notes are on the crystal's structure and ground state.", "r²SCAN puts the magnetic metals Cr, Fe and Co too low in energy beside many of their compounds, so one that has been made can seem unstable, most of all where that element is among its competing phases.", "r²SCAN can give a metal moments that are too large, or that the real one lacks, and can choose the wrong order."], "caution": "The crystal's structure or ground state is in some doubt; see the notes after the results.", "structure": {"cell": {"a": 6.956, "c": 3.221}, "sites": [["Hf", "4g", 0.1786, 0.6786, 0], ["Co", "4h", 0.3809, 0.8809, 0.5], ["Pd", "2b", 0, 0, 0.5]], "relaxed_in": "r²SCAN", "starting_structure": "a calculated one from the Alexandria database"}, "values": {"mean_charges_e": {"Hf": 1.56, "Co": -1.05, "Pd": -1.01}, "mean_basin_volumes_Å3": {"Hf": 13.4, "Co": 15.4, "Pd": 20.4}}, "ground_state": {"method": "r²SCAN", "program": "our DFT code", "energy_above_hull_meV_per_atom": 125, "magnetic_order": "antiferromagnetic", "kind_of_order_is_decided_in_this_method": false}, "notes_on_the_results": {"notes": ["The remaining notes are on the crystal's structure and ground state.", "The magnetic order is undecided, since the lowest states are too close to rank with confidence."]}, "run_times": {"this_property": ["Our DFT code, r²SCAN single point with Bader charges (10 atoms, 550 k-points, spin-polarised): 48 s on 16 vCPUs (AMD EPYC)."]}}